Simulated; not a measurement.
{"formula": "AgAu2", "space_group": "Immm", "property": "dilute substitutional solute", "of": {"solute": "Sn"}, "method": {"name": "r²SCAN supercell, relaxed in a fixed cell and corrected for its strain", "program": "dft", "known_error": "In pure non-magnetic metals, plain r²SCAN missed 22 measured heats of solution by 0.13 eV on average and up to 0.5, 32 changes of volume by 0.6 Å³ and up to 3.8, with transition metals' the worst, and 18 bindings with a vacancy by 0.07 eV and up to 0.2, and all three heats at saturation were 0.3 to 0.7 eV too high; no compound was checked."}, "notes": ["One atom of Sn took the place of one of Ag or Au in a supercell of 48 atoms that repeats every 10.1 Å, and the atoms were relaxed in the fixed cell. Each of two unlike sites was calculated.", "The values leave out spin–orbit coupling."], "structure": {"cell": {"a": 2.885, "b": 4.16, "c": 8.716}, "sites": [["Ag", "2a", 0, 0, 0], ["Au", "4i", 0, 0, 0.3339]], "relaxed_in": "r²SCAN", "starting_structure": "a calculated one from the Alexandria database"}, "values": {"replaces": "Ag", "heat_of_solution_from_its_element_eV": 0.16, "chemical_potential_of_the_replaced_atom_for_that_heat_from_its_element_eV": -0.12, "heat_of_solution_at_saturation_eV": 0.38, "change_of_volume_Å3_per_solute_atom": 5.3}, "ground_state": {"method": "r²SCAN", "program": "dft", "energy_above_hull_meV_per_atom": 4, "magnetic_order": "none"}, "notes_on_the_results": {"notes": ["Its heat of solution on Ag is 0.16 eV, counted from grey Sn (space group Fd-3m). That is for the growth of the host that favours the solute most, with a chemical potential, counted from the element at 0 K, of −0.12 eV for Ag, in equilibrium with solid AgAu₃ from the Materials Project and solid Ag₂Au₃ from OQMD. The heat would be 0.17 eV on Au, in the growth that favours each. At saturation the heat on Ag is 0.38 eV, with chemical potentials, counted from the elements at 0 K, of −0.22 eV for Sn and −0.12 eV for Ag, in equilibrium with solid AgAu₃ from the Materials Project, solid Ag₂Au₃ from OQMD and solid AuSn from the Materials Project. That heat depends on how stable solid Ag₂Au₃ really is, for which only a predicted structure was used. The higher the heat at saturation, the less dissolves. r²SCAN puts grey tin about 0.1 eV too low beside the metal, which raises a heat that is counted from it.", "With the Sn on Ag, relaxing moves the nearest atoms: 2 Ag by 0.05 Å outwards; 10 Au by 0.02 Å outwards on average. The Sn stays on the site, and as nearest neighbours has 2 Ag at 2.93 Å and 10 Au at 2.94 Å. By the cell's stress and the host's bulk modulus, each atom of Sn would swell the crystal by 5.3 Å³, or 30% of a mean atom's volume. This state has no moments, and no run started with one on the solute.", "On Au the Sn would change the volume by +5.0 Å³, and has 7 Au at 2.91 Å and 5 Ag at 2.97 Å.", "No site between the atoms was calculated. Each cell was relaxed again after the Sn had been pushed 0.3 Å off its place, so that no symmetry could hold it. That gained no more than 0.02 eV. A lower form may still have been missed. Zero-point motion and the entropy of vibrations are left out."]}, "run_times": {"this_property": ["Choice of a supercell: 4 s on 16 vCPUs (AMD EPYC).", "r²SCAN single point, 3 runs (3 atoms, 3,072 k-points): 46 s to 2.1 min each on 4 vCPUs, summing to 4.1 min.", "r²SCAN single point, 4 runs (48 atoms): from 63 s (3×3×3 k-mesh, spin-polarised) to 2.3 min (192 k-points) on 16 vCPUs, summing to 6.9 min.", "r²SCAN relaxation in a fixed cell, 6 runs (48 atoms, 3×3×3 k-mesh): from 27 s (3 steps) to 3.7 min (5 steps) on 16 vCPUs, summing to 7.5 min.", "Together these used 4.1 vCPU-hours.", "Its runs, timed or not, include those on the perfect crystal, but not any shared ones behind its elements' energies and its competing phases."]}}